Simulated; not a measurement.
{"formula": "Ba2BiFeS5", "space_group": "Pnma", "property": "electronic permittivity and Born charges", "method": {"name": "HSE06 perturbation theory, with the ions held, on the structure from r²SCAN+rVV10, in its magnetic order and averaged over that order's domains", "program": "dft", "known_error": "In our tests of HSE06 on 15 magnetic insulators, beside four in which it gave no value or didn't finish, the electronic permittivity was typically 6% from the measured one, and no crystal's mean error was much over 10%, except in two compounds of Eu, whose values were 20 and 51% too high."}, "notes": ["The indices and the reflectance, at normal incidence, hold well below the gap and above the vibrations, and the polarisability is by Clausius and Mossotti's relation. A single permittivity is a mean over directions, and the single index and the reflectance follow from the mean electronic permittivity. The principal indices are listed lowest first, and the birefringence is their spread.", "Tensors have x along a and y in the plane of a and b, and a Born tensor is that of the atom at its site's listed position, with a row for each direction of the field. An element's sites are numbered in the structure's order.", "The structure's stability wasn't tested in HSE06.", "The values leave out spin–orbit coupling.", "The remaining notes are on the crystal's structure and ground state.", "Without a U, the gap in r²SCAN+rVV10 of a compound with moments on an open d shell can be several times too narrow.", "r²SCAN+rVV10 can choose the wrong magnetic order, or give one to a crystal that really has none."], "caution": "Some of these results are doubtful; see the notes after them.", "structure": {"cell": {"a": 12.099, "b": 8.896, "c": 8.831}, "sites": [["Ba", "8d", 0.1773, 0.0098, 0.1138], ["Bi", "4c", 0.4855, 0.25, 0.9625], ["Fe", "4c", 0.4048, 0.25, 0.3265], ["S", "4c", 0.0043, 0.25, 0.9651], ["S", "4c", 0.2243, 0.25, 0.3819], ["S", "4c", 0.2857, 0.25, 0.8695], ["S", "8d", 0.0549, 0.5466, 0.6809]], "relaxed_in": "r²SCAN+rVV10", "starting_structure": "a measured one from the Crystallography Open Database"}, "values": {"electronic_permittivity": 6.2, "refractive_index": 2.49, "principal_refractive_indices": [2.471, 2.482, 2.515], "birefringence": 0.044, "reflectance_below_the_gap": 0.182, "electronic_polarisability_Å3_per_formula_unit": 36.0, "electronic_permittivity_tensor": [[6.11, 0, 0], [0, 6.16, 0], [0, 0, 6.33]], "born_charges_e": [{"site": "Ba", "mean": 2.62, "tensor": [[2.59, 0.51, 0.03], [0.17, 2.73, 0.28], [0, 0.32, 2.54]]}, {"site": "Bi", "mean": 4.16, "tensor": [[3.64, 0, 0.54], [0, 4.83, 0], [0.36, 0, 4.02]]}, {"site": "Fe", "mean": 2.09, "tensor": [[2.44, 0, -0.08], [0, 1.13, 0], [0.04, 0, 2.72]]}, {"site": "S1", "mean": -2.19, "tensor": [[-2.11, 0, 0.37], [0, -1.76, 0], [0.51, 0, -2.7]]}, {"site": "S2", "mean": -2.33, "tensor": [[-3.45, 0, 0.35], [0, -1.67, 0], [0.51, 0, -1.88]]}, {"site": "S3", "mean": -2.22, "tensor": [[-2.69, 0, -0.32], [0, -1.81, 0], [-0.46, 0, -2.17]]}, {"site": "S4", "mean": -2.38, "tensor": [[-1.51, -0.38, -0.33], [-0.15, -3.09, -0.08], [-0.42, -0.6, -2.53]]}]}, "ground_state": {"method": "r²SCAN+rVV10", "program": "dft", "energy_above_hull_meV_per_atom": 0, "magnetic_order": "antiferromagnetic"}, "notes_on_the_results": {"notes": ["Where the gap without exact exchange is narrow or closed, as it is here, HSE06's electronic permittivity can be far off. In our test on PbS, as HSE06 relaxed it, it was 24% too low."]}, "run_times": {"this_property": ["HSE06 single point (72 atoms, 9 k-points, spin-polarised): 10 min on 16 vCPUs (Intel Xeon).", "HSE06 DFPT permittivity and Born charges with their ground state (72 atoms, 9 k-points, further k-points of its own for the field's response, spin-polarised): 75 min on 32 vCPUs (AMD EPYC).", "Together these used 43 vCPU-hours."]}}